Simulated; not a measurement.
{"formula": "Ni2PdPt9", "space_group": "P4/mmm", "property": "Bader charges", "method": {"name": "r²SCAN, with Bader's analysis of the density", "program": "our DFT code", "known_error": "In our tests on over 100 crystals, our DFT code's and VASP's mean charges of an element differed by 0.01 e in the median, and by about 0.3 e at most, in perchlorates, where our DFT code's match a calculation with all the electrons."}, "notes": ["Sites are numbered by element in the order of the structure's list, and are given only where an element's atoms differ by 0.05 e or more.", "A Bader charge is not an oxidation state: in a salt it's usually smaller, and in an alloy it also counts how the atoms share the space.", "Our own script averages the atoms' charges, and gives any maximum of the density on a bond between two like atoms of a non-metal or metalloid to those atoms.", "Electrons between the atoms, as in an electride, count as an atom's unless the density has a maximum there.", "The values leave out spin–orbit coupling.", "The remaining notes are on the crystal's structure and ground state.", "r²SCAN can give a metal moments that are too large, or that the real one lacks, and can choose the wrong order."], "caution": "The crystal's structure or ground state is in some doubt; see the notes after the results.", "values": {"mean_charges_e": {"Ni": 0.57, "Pd": 0.17, "Pt": -0.15}, "charges_of_unlike_sites_e": {"Pt1": -0.1, "Pt2": -0.19, "Pt3": -0.15, "Pt4": -0.13}, "mean_basin_volumes_Å3": {"Ni": 9.9, "Pd": 13.5, "Pt": 15.8}}, "structure": {"cell": {"a": 3.884, "c": 11.648}, "sites": [["Ni", "2g", 0, 0, 0.3338], ["Pd", "1a", 0, 0, 0], ["Pt", "1c", 0.5, 0.5, 0], ["Pt", "2e", 0, 0.5, 0.5], ["Pt", "2h", 0.5, 0.5, 0.3367], ["Pt", "4i", 0, 0.5, 0.1732]], "relaxed_in": "r²SCAN", "starting_structure": "a calculated one from the Alexandria database"}, "ground_state": {"method": "r²SCAN", "program": "our DFT code", "energy_above_hull_meV_per_atom": 0, "magnetic_order": "ferromagnetic", "kind_of_order_is_decided_in_this_method": false}, "notes_on_the_results": {"notes": ["The remaining notes are on the crystal's structure and ground state.", "A distortion to a lower symmetry shifts atoms by up to 0.02 Å, which is averaged out in the structure that is given."]}, "run_times": {"this_property": ["Our DFT code, r²SCAN single point with Bader charges (48 atoms, 162 k-points, spin-polarised): 21 min on 16 vCPUs (AMD EPYC)."]}}